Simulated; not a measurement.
{"formula": "Ca2GaAlO5", "space_group": "Ima2", "property": "barrier to an ion's migration", "of": {"ion": "Ca", "charge": 2, "mechanism": "vacancy", "path": "the easiest"}, "method": {"name": "HSE06 in a supercell, on paths from nudged elastic bands in the learned potential PET-MAD", "program": "The DFT code, with UPET 0.3.1 and ASE 3.30 for the paths", "known_error": "In our tests on 21 barriers of charged defects in insulators, nearly all of them vacancies, HSE06 missed the measured one by 0.16 eV on average and was too low in 17, where r²SCAN missed by 0.13 eV."}, "notes": ["The barrier is the least energy, above the lowest form of one isolated vacancy, at which the hops that were found join into an endless path. The energy to make the vacancy, its binding to other defects, and zero-point motion are left out.", "The supercell has 72 atoms and repeats every 7.5 Å, with the crystal's lattice held. The vacancy is made by removing Ca²⁺, against a uniform background charge, so no polaron goes with it. The lattice is r²SCAN's, and HSE06's own could give another barrier. The potential has no notion of charge, so its own energies may be those of another charge.", "The potential's own figures and the size corrections come from structures that the learned potential PET-MAD relaxed and DFT didn't. The potential was trained on r²SCAN, and has no notion of charge.", "Each energy has its own size correction, for the strain between the defect and its periodic copies, which the potential finds in a cell of 288 atoms. By a sum over point charges, the charge's interaction with its copies makes the barrier too high by about 3.1 eV divided by the static permittivity, which wasn't calculated.", "HSE06 samples the supercell's whole zone with one special k-point.", "The search follows a limited number of forms and hops, and can miss a lower path.", "Fixed settings of the search for hops, unless a run says otherwise: BFGS relaxes the defect's forms to 0.015 eV/Å or for 150 steps, whichever comes first. Each hop is first relaxed halfway along, in up to 5 of the roomiest ways past the atoms in between. Only hops that may bear on a barrier, and a few more, get a band, by one of those ways. Another way gets one only if its middle lies below that band's top, so a lower way can be missed. A band starts with 5 to 9 images between its ends, and has springs of 1 eV/Å² and the improved tangent. FIRE moves it to 0.3 eV/Å or for 25 steps, and then, with its top image climbing and looser limits for the others, to 0.04 eV/Å or for 80 steps. A band that passes a resting place is split there. A top image that hasn't settled is then moved on its own, by BFGS. A hop is given up if its ends relax to other places, if over 0.12 eV/Å is left on its top image, or if an atom jumps over 2.2 Å between images. In a larger cell BFGS relaxes each form and saddle to 0.01 eV/Å or for 110 steps, with a saddle kept from moving along its unstable mode, or along its band if none is found. It counts as lost there if its fastest atom's distance to one of its 4 nearest neighbours changes by over 0.3 Å. Any band still running 120 minutes into the search is stopped, and so is any relaxation at 180 minutes.", "Fixed settings of the denser bands in PET-MAD: up to 12 hops that still have no saddle, and may decide the easiest path or the barrier that was asked for, get such bands from two starts, and keep the lower. Those have 7 to 35 images between their ends, whatever number the run has set, and springs of 5 eV/Å². FIRE moves them whole for up to 250 steps, and only then do their top images climb, by BFGS. They are given up 220 minutes into the search, and in this potential the search's other two limits on time are 180 minutes longer than usual.", "Fixed settings of DFT's correction of a hop: it takes up to 10 quasi-Newton steps, which start from the potential's force constants and move no atom over 0.2 Å. They end once the next is predicted to change the energy by under 0.02 eV, or 0.06 after the last that is allowed, and that change is added. A saddle whose first forces reach 0.15 eV/Å (rms) is also tested by a step off it, if any step is left. HSE06 takes its own such steps after the semilocal functional's, from that one's geometry and force constants wherever it has settled the cell.", "The remaining notes are on the crystal's structure and ground state.", "The gap in r²SCAN is typically 20 to 30% too narrow, by our tests."], "caution": "Some of these results are doubtful; see the notes after them.", "values": {"barrier_eV": 1.93, "path_crosses_the_crystal": "along c", "hops_calculated_in_DFT": [{"between": "two Ca sites", "length_Å": 3.59, "direction": "along ⟨011⟩", "saddle_above_the_lowest_form_eV": 1.93}], "neighbours_of_the_moving_ion": {"at_the_limiting_saddle": "3 O at 2.14 to 2.19 Å, 1 more O at 2.62 Å and 2 Ga at 2.82 to 3.12 Å", "nearest_other_atom_there": "Al at 2.92 Å", "nearest_O_there_had_they_not_moved": "1.66 to 2.12 Å", "nearest_O_when_it_is_on_its_lattice_site": "7 at 2.30 to 2.53 Å"}, "size_correction_in_the_barrier_eV": -0.14, "by_the_learned_potential_alone": {"barrier_eV": 1.82, "energies_along_the_limiting_hop_without_size_correction_eV": [0.0, 0.29, 0.98, 1.65, 1.96, 1.64, 1.0, 0.3, 0.01], "limiting_hop_bows_by_Å": 0.5}}, "structure": {"cell": {"a": 14.725, "b": 5.388, "c": 5.236}, "sites": [["Ca", "8c", 0.1056, 0.0222, 0], ["Ga", "4b", 0.25, 0.5685, 0.0443], ["Al", "4a", 0, 0, 0.4926], ["O", "4b", 0.25, 0.6117, 0.4026], ["O", "8c", 0.0095, 0.7475, 0.2435], ["O", "8c", 0.1375, 0.0549, 0.4733]], "relaxed_in": "r²SCAN", "starting_structure": "a calculated one from the Open Quantum Materials Database"}, "ground_state": {"method": "r²SCAN", "program": "dft", "energy_above_hull_meV_per_atom": 0, "magnetic_order": "none"}, "notes_on_the_results": {"notes": ["For comparison, r²SCAN by the DFT code puts the limiting saddle 1.98 eV above the same form of the vacancy, with the same correction for the cell's size, where HSE06 has 1.93.", "On the vacancy and the saddle as r²SCAN had relaxed them, HSE06 found forces of 0.05 and 0.06 eV/Å (rms), for which the change from relaxing, under 0.02 eV, was only estimated.", "Of 6 candidate hops, the potential has a finished band for each. With no correction for the cell's size, it has the limiting hop's top at 1.96 eV. The lowest hops that this calculation left to the potential are one of 4.25 Å along a, with its top at 2.69 eV; one of 3.93 Å along ⟨011⟩, at 2.78 eV; one of 3.12 Å in the ab plane, at 3.11 eV.", "HSE06's barrier was sought only for the easiest path. In the semilocal functional, the easiest path takes 1.98 eV, and joining hops into one network in all three directions takes 2.56 eV, by a calculation that rests partly on structures which only the potential relaxed.", "In the supercell the potential has 1.96 eV for the saddle that limits its own easiest path, and on the same structures, with no atom moved, a second potential, PET-OMat, has 1.90 eV."]}, "run_times": {"this_property": ["HSE06 single point, 3 runs: from 9 s (18 atoms, 16 k-points) to 61 s (71 atoms, 1 k-point, charged cell) on 16 vCPUs, summing to 1.8 min.", "r²SCAN single point, 8 runs: from 4 s (18 atoms, 16 k-points) to 26 s (71 atoms, 1 k-point, charged cell) on 4 vCPUs, summing to 2.8 min.", "The learned potential PET-MAD, relaxations and nudged elastic bands for a vacancy's hops, then single points of the smaller cell in PET-OMat (71 atoms, at least 6 paths, minima and saddles relaxed again with 287 atoms): 18 min on 16 vCPUs (Intel Xeon).", "The learned potential PET-MAD, finite-difference Hessian to precondition DFT's steps, 2 runs (71 atoms): 70 to 73 s each on 4 vCPUs (AMD EPYC).", "Together these used 5.6 vCPU-hours."]}}